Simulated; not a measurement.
{"formula": "Mn2WSi", "space_group": "Fm-3m", "property": "plasma frequency and Fermi velocity", "method": {"name": "r²SCAN", "program": "The DFT code and BoltzTraP2 26.3.1", "known_error": "In our tests on 28 metals, its plasma frequencies missed the measured ones by 13% in the median and were mostly too high, most of all in the magnets Fe and FeSn, at 1.7 and 2.6 times the measured."}, "notes": ["BoltzTraP2 interpolated the bands from 6273 irreducible k-points. The sums over the Fermi surface are at 300 K, without spin–orbit coupling. The plasma frequency is Drude's, unscreened. All electrons are taken to have one mean free path λ, which isn't calculated. Correlations that make electrons heavier are left out."], "structure": {"cell": {"a": 5.749}, "sites": [["Mn", "8c", 0.25, 0.25, 0.25], ["W", "4a", 0, 0, 0], ["Si", "4b", 0.5, 0.5, 0.5]], "relaxed_in": "r²SCAN", "starting_structure": "a calculated one from the Open Quantum Materials Database"}, "values": {"plasma_frequency_eV": 2.44, "rms_fermi_velocity_1e5_m_per_s": 3.28, "resistivity_times_mean_free_path_1e-16_ohm_m2": 35.2}, "ground_state": {"method": "r²SCAN", "program": "dft", "energy_above_hull_meV_per_atom": 127, "magnetic_order": "none"}, "notes_on_the_results": {"notes": ["On their own k-mesh, these sums have 0.25 states per eV and atom at the Fermi level."]}, "run_times": {"this_property": ["r²SCAN single point with band energies, 9 runs (4 atoms, 1,024 k-points): from 5 s (bands at 72 k-points) to 12 s (bands at 897 k-points) on 4 vCPUs (AMD EPYC), summing to 83 s.", "r²SCAN single point with band energies, 4 runs (4 atoms, 1,024 k-points): from 8 s to 10 s (both of those: bands at 2,091 k-points) on 16 vCPUs (AMD EPYC), summing to 36 s.", "BoltzTraP2, band interpolation and Boltzmann transport, 5 runs (4 atoms, 4 bands): from 8 s (145 irreducible k-points) to 1.8 min (2,300 irreducible k-points) on 4 vCPUs (AMD EPYC), summing to 2.6 min.", "BoltzTraP2, band interpolation and Boltzmann transport (4 atoms, 4 bands, 6,273 irreducible k-points): 9.2 min on 32 vCPUs (AMD EPYC).", "Together these used 5.4 vCPU-hours."]}}